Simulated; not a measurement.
{"formula": "BaTeSe2", "space_group": "C222", "property": "orbital make-up of the electronic states", "method": {"name": "r²SCAN+rVV10, with Löwdin's projections of the states", "program": "our DFT code", "known_error": "In our tests on 61 crystals, our DFT code and VASP agreed within 0.05 eV on a centre and 1 point on a share nine times in ten, but another choice of orbitals often changes a share by 10 to 60% of itself, and typically moves a centre by 0.1 eV, or by 0.3 for an early metal's d and 0.7 for a metal's p."}, "notes": ["Our DFT code projects the states on free atoms' orbitals, made orthogonal by Löwdin's method, and our own script averages over energy, so counts and shares are approximate.", "A shell's centre is the mean energy of the middle 80% of its filled states, over all its element's atoms, and its marks are the means around their 10% and 90% points. Its count includes its share of the bonds, so a formally empty shell has one too.", "Energies are from the Fermi level, and states are counted down to −17 eV. A shell may have gaps between its marks, so its centre is a mean and needn't be a level. Weight in a distant band can pull a mark far out, and the centre too.", "Densities of states are of both spins, and are converged to about 5%, except beside narrow peaks and in dips. Those at the Fermi level are averaged over about 0.1 eV, so beside a steep edge they take in its tail.", "The rest of the states lies in shells that aren't named, such as most elements' outer s, or in no orbital, as between the atoms. Most metals' empty p shells aren't projected on, so their neighbours' counts and shares take in part of that weight.", "The empty d shell of Ba is projected on for the shares, and not for the counts.", "The d shell of Ba is wide enough to take in part of the neighbours' states, so its weight at the Fermi level can be too high.", "These states are calculated without spin–orbit coupling, which would split Ba 5p, Se 4p and Te 5p."], "caution": "The crystal's structure or ground state is in some doubt; see the notes after the results.", "structure": {"cell": {"a": 6.248, "b": 14.605, "c": 6.225}, "sites": [["Ba", "4k", 0.25, 0.25, 0.2476], ["Te", "4i", 0, 0, 0.2218], ["Se", "8l", 0.2449, 0.1615, 0.746]], "relaxed_in": "r²SCAN+rVV10", "starting_structure": "a calculated one from the Alexandria database"}, "values": {"filled_shells": {"Ba 5p": {"electrons_per_atom": 6.0, "centre_eV": -13.16, "lower_mark_eV": -13.9, "upper_mark_eV": -12.5}, "Te 5s": {"electrons_per_atom": 1.9, "centre_eV": -11.26, "lower_mark_eV": -13.5, "upper_mark_eV": -7.0}, "Te 5p": {"electrons_per_atom": 4.1, "centre_eV": -2.88, "lower_mark_eV": -6.8, "upper_mark_eV": -0.8}, "Se 4p": {"electrons_per_atom": 4.8, "centre_eV": -2.64, "lower_mark_eV": -5.7, "upper_mark_eV": -1.0}}, "states_at_the_fermi_level_per_eV_per_atom": 0.18, "mean_states_per_eV_per_atom_in_ranges_from_the_fermi_level": {"−1.5 to 0 eV": 0.58, "−0.3 to 0 eV": 0.19, "0 to 0.3 eV": 0.18, "0 to 1.5 eV": 0.23}, "shares_at_the_fermi_level_percent": {"Se 4p": 57, "Te 5p": 29, "Ba 5d": 6, "Te 5s": 2, "the rest": 7}, "states_at_the_fermi_level_per_eV_per_atom_of_its_element": {"Ba 5d": 0.041, "Te 5s": 0.015, "Te 5p": 0.21, "Se 4p": 0.2}}, "ground_state": {"method": "r²SCAN+rVV10", "program": "our DFT code", "energy_above_hull_meV_per_atom": 117, "magnetic_order": "none"}, "notes_on_the_results": {"notes": ["Within 1.5 eV of the Fermi level the density of states, per eV and atom and averaged over about 0.1 eV, is highest (1.09) at −1.30 eV. Within 1.5 eV of the Fermi level it is lowest (0.12) at +1.45 eV.", "The remaining notes are on the crystal's structure and ground state.", "The crystal's relaxation began in space group C2 with 8 atoms in the primitive cell, and ended within 0.03 Å of the higher symmetry of space group C222.", "Another structure of this formula, one from Alexandria in space group Pm, lies 97 meV per atom below the crystal."]}, "run_times": {"this_property": ["Our DFT code, r²SCAN+rVV10 single point with density of states, 2 runs (8 atoms, 6×6×6 k-mesh, 1,584-point k-mesh for the density of states): 1.8 to 1.9 min each on 16 vCPUs (Intel Xeon).", "Of these, the runs added for the analysis of the shells (methods run: r²SCAN+rVV10) used 30 vCPU-minutes.", "Of these, the runs added for the analysis of the Fermi level (methods run: r²SCAN+rVV10) used 29 vCPU-minutes.", "A calculation may also rest on runs that weren't added for it."]}}